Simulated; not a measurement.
{"formula": "TlMnF6", "space_group": "P-1", "property": "refractive index and optical absorption", "method": {"name": "r²SCAN+U by independent particles, moved to HSE06's gap, without excitons, local fields, phonons or spin–orbit coupling", "program": "dft", "known_error": "We have no test on magnets, and in our tests on 54 other crystals with direct gaps over 1.2 eV, it missed the refractive index measured below the gap by 3% on average."}, "notes": ["In a magnet one shift for all transitions is crude, and those within an ion's own shell, which colour many such crystals, are missing. If p, d or f levels of Tl form a band edge, spin–orbit coupling mixes them, which can brighten a weak or forbidden transition, though not one that parity forbids, and can shrink the spread between polarisations.", "The onsets share the error of HSE06's gap. In our tests on 44 magnetic insulators of 3d metals, HSE06 missed the measured gap, mostly an edge of absorption, by 0.7 eV on average, and was usually too wide.", "The remaining notes are on the crystal's structure and ground state.", "In our tests on five chlorides and bromides, the gap in r²SCAN with a U was up to 1.5 eV too narrow. We have tested no fluoride, whose gap may be several eV too narrow.", "r²SCAN+U can choose the wrong magnetic order, or give one to a crystal that really has none."], "values": {"refractive_index_at_long_wavelengths": 1.64, "electronic_permittivity": 2.68, "refractive_index_at_589_nm": 1.67, "refractive_index_at_589_nm_by_polarisation": {"nearly perpendicular to the ac plane": 1.62, "at 49° from a": 1.66, "at 24° from c": 1.73}, "birefringence_at_long_wavelengths": 0.09, "birefringence_at_589_nm": 0.103, "abbe_number": 27, "onset_of_direct_absorption_at_1_per_μm_eV": 4.28, "onset_above_band_gap_eV": 1.03, "onset_of_direct_absorption_at_10_per_μm_eV": 4.44, "direct_absorption_at_589_nm_per_μm": 0, "efficiency_of_an_ideal_solar_cell_0.5_μm_thick_by_direct_absorption_percent": 0.3}, "structure": {"cell": {"a": 5.066, "b": 5.15, "c": 5.579, "alpha": 65.61, "beta": 63.41, "gamma": 62.55}, "sites": [["Tl", "1a", 0, 0, 0], ["Mn", "1h", 0.5, 0.5, 0.5], ["F", "2i", 0.1334, 0.4138, 0.7327], ["F", "2i", 0.2565, 0.8905, 0.2524], ["F", "2i", 0.4257, 0.7273, 0.7242]], "relaxed_in": "r²SCAN+U (U = 1.7 eV on Mn)", "starting_structure": "a calculated one from the Alexandria database"}, "ground_state": {"method": "r²SCAN+U", "program": "dft", "energy_above_hull_meV_per_atom": 24, "magnetic_order": "antiferromagnetic"}, "notes_on_the_results": {"notes": ["Every transition is moved up by 1.54 eV, which makes the least direct gap 3.25 eV, as in HSE06. That is also its band gap.", "The transition across r²SCAN+U's least direct gap is forbidden or nearly so: its Kane energy 2|p|²/m is under 0.01 eV. No transition at that point up to 3.0 eV higher has a mean Kane energy of 1 eV.", "Direct absorption that is under 1 per μm, but can still matter in a thick piece, begins at the least direct gap of 3.25 eV.", "Some polarisation reaches 1 per μm at 4.18 eV, and at 4.51 eV all of them do, a spread of 0.33 eV. The first polarisation lies at 47° from c and the last at 4° from b, 85° apart.", "Up to 10 eV, the mean ε₂, smoothed by 0.1 eV, has peaks of 1.6 at 4.6 eV, 2.7 at 7.4 eV, 2.3 at 8.6 eV and 2.4 at 9.3 eV."]}, "run_times": {"this_property": ["HSE06 single point with band energies (16 atoms, 32 k-points, bands at 1 k-point, spin-polarised): 74 s on 16 vCPUs (Intel Xeon).", "r²SCAN+U single point with independent-particle optics (16 atoms, 196 k-points, 129 bands, k·p interpolation between the k-points, spin-polarised): 2.6 min on 16 vCPUs (Intel Xeon).", "r²SCAN+U single point with independent-particle optics (16 atoms, 196 k-points, 1 k-point for the optics, 34 empty bands, spin-polarised): 67 s on 16 vCPUs (Intel Xeon).", "Together these used 79 vCPU-minutes."]}}